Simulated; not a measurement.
{"formula": "TiO2", "space_group": "P2_1/c", "property": "Seebeck coefficient against doping and temperature", "of": {"carriers": "electrons"}, "method": {"name": "Boltzmann equation at a constant relaxation time, on r²SCAN's bands with spin–orbit coupling", "program": "The DFT code and BoltzTraP2 26.3.1"}, "notes": ["BoltzTraP2 interpolated the bands from 475 k-points that symmetry leaves distinct, and misses further points near the edges by about 1 meV.", "Each mass is that of one parabolic band with as many electrons and the same conductivity or Seebeck coefficient.", "The values without an axis are for grains of all orientations side by side. In so low a symmetry the axes are the conductivity's principal ones, which are found anew at each doping and temperature.", "While one sign of carrier conducts, the coefficient depends on how the relaxation time changes with energy, and not on its length. The second set of values has scattering in proportion to the density of states, which in doped crystals missed measurements by more, nearly always falling short, and sometimes had the wrong sign.", "Doping only moves the Fermi level in the static crystal's bands, which is crude at 10²¹ per cm³. Phonon drag and polarons are left out, and whether the crystal can be so doped or so heated isn't calculated.", "The remaining notes are on the crystal's structure and ground state.", "The gap in r²SCAN is typically 20 to 30% too narrow, by our tests."], "caution": "Some of these results are doubtful; see the notes after them.", "structure": {"cell": {"a": 4.804, "b": 4.866, "c": 5.04, "beta": 99.87}, "sites": [["Ti", "4e", 0.223, 0.0545, 0.2855], ["O", "4e", 0.0537, 0.742, 0.5366], ["O", "4e", 0.4365, 0.1777, 0.6477]], "relaxed_in": "r²SCAN", "starting_structure": "a calculated one from the Materials Project"}, "values": {"net_doping_per_cm3": [1e+18, 1e+19, 1e+20, 1e+21], "seebeck_coefficient_microvolt_per_K": {"300 K": [-756, -558, -362, -179], "600 K": [-835, -636, -438, -242], "900 K": [-866, -668, -470, -271]}, "seebeck_coefficient_with_scattering_by_density_of_states_microvolt_per_K": {"300 K": [-664, -467, -277, -135], "600 K": [-783, -585, -388, -200], "900 K": [-828, -630, -432, -236]}, "seebeck_coefficient_by_axis_microvolt_per_K": {"best conducting": {"300 K": [-755, -557, -361, -177], "600 K": [-831, -633, -435, -238], "900 K": [-861, -663, -465, -266]}, "second": {"300 K": [-744, -546, -351, -172], "600 K": [-827, -629, -431, -236], "900 K": [-861, -662, -464, -266]}, "third": {"300 K": [-795, -597, -400, -208], "600 K": [-861, -663, -464, -266], "900 K": [-890, -692, -493, -294]}}, "conductivity_over_relaxation_time_1e18_per_ohm_m_s": {"300 K": [0.0075, 0.074, 0.74, 7.1], "600 K": [0.0068, 0.068, 0.68, 6.7], "900 K": [0.006, 0.06, 0.6, 5.8]}, "conductivity_over_relaxation_time_by_axis_1e18_per_ohm_m_s": {"best conducting": {"300 K": [0.011, 0.11, 1.1, 11], "600 K": [0.01, 0.1, 1.0, 10], "900 K": [0.0087, 0.087, 0.87, 8.5]}, "second": {"300 K": [0.0082, 0.082, 0.81, 7.5], "600 K": [0.007, 0.07, 0.7, 6.8], "900 K": [0.0059, 0.059, 0.59, 5.8]}, "third": {"300 K": [0.0028, 0.028, 0.28, 3.0], "600 K": [0.0033, 0.033, 0.33, 3.4], "900 K": [0.0033, 0.033, 0.33, 3.3]}}, "fermi_level_above_the_conduction_band_bottom_eV": {"300 K": [-0.15, -0.09, -0.03, 0.04], "600 K": [-0.37, -0.25, -0.13, 0.0], "900 K": [-0.61, -0.43, -0.25, -0.07]}, "conductivity_mass_in_electron_masses": {"300 K": [3.8, 3.8, 3.8, 4.0], "600 K": [4.1, 4.1, 4.1, 4.2], "900 K": [4.7, 4.7, 4.7, 4.8]}, "seebeck_mass_in_electron_masses": {"300 K": [7.6, 7.6, 7.7, 8.0], "600 K": [7.0, 7.0, 7.0, 6.9], "900 K": [6.0, 6.0, 6.0, 5.8]}, "highest_power_factor_over_relaxation_time_1e10_W_per_m_K2_s": {"300 K": 23, "600 K": 39, "900 K": 43}, "doping_at_that_power_factor_per_cm3": {"300 K": 1e+21, "600 K": 1e+21, "900 K": 1e+21}, "seebeck_coefficient_at_that_power_factor_microvolt_per_K": {"300 K": -179, "600 K": -242, "900 K": -271}, "gap_of_these_bands_eV": 2.7}, "ground_state": {"method": "r²SCAN", "program": "dft", "energy_above_hull_meV_per_atom": 41, "magnetic_order": "none"}, "notes_on_the_results": {"notes": ["The bands have a gap of 2.70 eV, against a gap of 2.70 eV without spin–orbit coupling.", "Within 0.3 eV of their bottom, the conduction bands have minima at the zone-boundary point k = (0.5, 0, 0) (one valley), at the zone-boundary point k = (0.5, 0, −0.5) (one valley, 0.04 eV higher), at Γ (one valley, 0.13 eV higher) and at Γ (one valley, 0.23 eV higher). Here k is in the reciprocal axes of the conventional cell. Valleys with a barrier of under 15 meV between them count as one.", "The highest power factor is sought among the dopings of 10¹⁷ to 10²¹ per cm³ that give the coefficient the carriers' own sign, and leave the Fermi level within 0.5 eV of the gap. At 300, 600 and 900 K it is still rising at one of those limits.", "The remaining notes are on the crystal's structure and ground state.", "The crystal lies 41 meV per atom above another structure of this formula, a measured one (COD 7206075) in space group I4_1/amd.", "Another structure of this formula, a measured one (COD 9001681) in space group P4_2/mnm, lies 27 meV per atom below the crystal."], "on_the_method": {"known_error": "In our only tests with gaps over 1 eV in r²SCAN, on three oxides and TiCoSb, whose gaps reach 2.2 eV, it fell short of all 14 measured coefficients, typically by a third."}}, "run_times": {"this_property": ["r²SCAN+SOC single point with band energies, 3 runs (12 atoms, 90 k-points): from 14 s (bands at 105 k-points) to 34 s (bands at 301 k-points) on 16 vCPUs (AMD EPYC), summing to 66 s.", "BoltzTraP2, band interpolation and Boltzmann transport (12 atoms, 14 bands, 475 irreducible k-points): 8 s on 4 vCPUs (AMD EPYC).", "BoltzTraP2, band interpolation and search for valleys (12 atoms, 14 bands, 475 irreducible k-points): 5 s on 4 vCPUs (AMD EPYC).", "Together these used 18 vCPU-minutes."]}}